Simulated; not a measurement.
{"formula": "Y2CrPt3Si4", "space_group": "P-4m2", "property": "altermagnetism and spin splitting", "method": {"name": "r²SCAN", "program": "dft", "known_error": "Its classing of a given order agreed with a second analysis for all 137 antiferromagnets in our tests, so it is as sure as the calculated order and structure."}, "notes": ["The values leave out spin–orbit coupling.", "The remaining notes are on the crystal's structure and ground state.", "r²SCAN can give a metal moments that are too large, or that the real one lacks, and can choose the wrong order."], "values": {"is_altermagnet": false, "largest_spin_moment_within_a_sphere_μB": 2.73}, "structure": {"cell": {"a": 4.081, "c": 10.244}, "sites": [["Y", "2g", 0, 0.5, 0.2501], ["Cr", "1a", 0, 0, 0], ["Pt", "1b", 0.5, 0.5, 0], ["Pt", "2g", 0, 0.5, 0.6262], ["Si", "1c", 0.5, 0.5, 0.5], ["Si", "1d", 0, 0, 0.5], ["Si", "2g", 0, 0.5, 0.862]], "relaxed_in": "r²SCAN", "starting_structure": "a calculated one from the Alexandria database"}, "ground_state": {"method": "r²SCAN", "program": "dft", "energy_above_hull_meV_per_atom": 0, "magnetic_order": "antiferromagnetic"}, "notes_on_the_results": {"notes": ["In the calculated order, spins are parallel out to 9.13 Å, and opposed in all of the Cr–Cr pairs at 10.24 Å and in all at 11.03 Å. The real crystal's pattern can be another.", "It isn't an altermagnet, since a translation takes one spin's atoms to the other's, which makes the two spins' bands the same at every k-point. None of the orders that were searched is one."]}}